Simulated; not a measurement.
{"formula": "Y2Pt4AuSi3", "space_group": "P-4m2", "property": "electric field gradients and quadrupole couplings", "method": {"name": "r²SCAN", "program": "dft", "known_error": "These runs use's own PAW data, which differ from the ground state's."}, "notes": ["The gradients are for atoms at rest. Vzz is the tensor's principal value of largest size. A coupling is the size of eQVzz/h, for the isotope's tabulated quadrupole moment Q (Stone, IAEA, INDC(NDS)-0833, 2021). A site's number counts its element's sites in the structure's order.", "Spin–orbit coupling is left out, which can move the gradients at and beside Pt and Au. In our tests it moved some heavy elements' by next to nothing, and Bi's in Bi₂Se₃ by over half."], "structure": {"cell": {"a": 4.092, "c": 10.674}, "sites": [["Y", "2g", 0, 0.5, 0.2523], ["Pt", "1a", 0, 0, 0], ["Pt", "1b", 0.5, 0.5, 0], ["Pt", "2g", 0, 0.5, 0.6601], ["Au", "1c", 0.5, 0.5, 0.5], ["Si", "1d", 0, 0, 0.5], ["Si", "2g", 0, 0.5, 0.8736]], "relaxed_in": "r²SCAN", "starting_structure": "a calculated one from the Alexandria database"}, "values": {"sites": {"Y": {"Vzz_1e21_V_per_m2": 5.55, "asymmetry": 0.23}, "Pt1": {"Vzz_1e21_V_per_m2": -4.29, "asymmetry": 0.0}, "Pt2": {"Vzz_1e21_V_per_m2": -2.75, "asymmetry": 0.0}, "Pt3": {"Vzz_1e21_V_per_m2": -6.01, "asymmetry": 0.12}, "Au": {"Vzz_1e21_V_per_m2": -7.71, "asymmetry": 0.0, "Vzz_axis": "along c", "isotope": "197Au", "quadrupole_coupling_size_MHz": 102, "highest_NQR_line_MHz": 51.0}, "Si1": {"Vzz_1e21_V_per_m2": -0.99, "asymmetry": 0.0}, "Si2": {"Vzz_1e21_V_per_m2": -2.4, "asymmetry": 0.14}}}, "ground_state": {"method": "r²SCAN", "program": "dft", "energy_above_hull_meV_per_atom": 102, "magnetic_order": "none"}, "notes_on_the_results": {"notes": ["By Löwdin's projections in the DFT code, Au's d orbitals hold 9.61 electrons, and dxy + dx²−y² − (dxz + dyz)/2 − dz² is −0.01, with z along the axis of Vzz. These counts move charge from anions to cations, so they compare only between sites with like neighbours, and to about 0.03 electron. A positive imbalance makes Vzz more positive, but uneven p orbitals, which aren't counted, often outweigh it.", "The gradient at Pt1, Pt2 and Pt3 is what is left of large parts that cancel.", "The gradient at Au is less sure than the known error says. Those of linear gold(I) were 11 to 38% too small, and those of square-planar gold(III) up to 1.9 mm/s off, most of all where the measured one is near zero.", "At Y, Pt1, Pt2, Pt3, Si1 and Si2, a coarser mesh of k-points may change the gradient by up to a quarter, or by 0.04 × 10²¹ V/m² where it is small.", "We haven't compared a gradient at Pt1, Pt2 and Pt3 with measurement, so the known error doesn't cover it."]}, "run_times": {"this_property": ["r²SCAN single point with electric field gradients (10 atoms, 2,250 k-points): 1.9 min on 4 vCPUs (Intel Xeon).", "r²SCAN single point with electric field gradients on a coarser k-mesh as a check (10 atoms, 968 k-points): 2.1 min on 4 vCPUs (Intel Xeon).", "r²SCAN single point (10 atoms, 486 k-points): 45 s on 4 vCPUs (Intel Xeon).", "Together these used 19 vCPU-minutes."]}}